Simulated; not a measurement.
{"formula": "Ge3Ir2Se3", "space_group": "R-3", "property": "electric field gradients and quadrupole couplings", "method": {"name": "r²SCAN", "program": "dft", "known_error": "These runs use's own PAW data, which differ from the ground state's."}, "notes": ["The gradients are for atoms at rest. Vzz is the tensor's principal value of largest size. A coupling is the size of eQVzz/h, for the isotope's tabulated quadrupole moment Q (Stone, IAEA, INDC(NDS)-0833, 2021). A site's number counts its element's sites in the structure's order.", "Spin–orbit coupling is left out, which can move the gradients at and beside Ir. In our tests it moved some heavy elements' by next to nothing, and Bi's in Bi₂Se₃ by over half."], "caution": "Some of these results are doubtful; see the notes after them.", "structure": {"cell": {"a": 12.154, "c": 14.968}, "sites": [["Ge", "18f", 0.01, 0.1718, 0.3402], ["Ge", "18f", 0.0614, 0.6048, 0.6069], ["Ir", "6c", 0, 0, 0.2532], ["Ir", "18f", 0.001, 0.4974, 0.749], ["Se", "18f", 0.0241, 0.187, 0.8344], ["Se", "18f", 0.051, 0.5965, 0.0967]], "relaxed_in": "r²SCAN", "starting_structure": "a calculated one from the Materials Project"}, "values": {"sites": {"Ge1": {"Vzz_1e21_V_per_m2": -26.3, "asymmetry": 0.53, "isotope": "73Ge", "quadrupole_coupling_size_MHz": 124, "highest_NQR_line_MHz": 20.3}, "Ge2": {"Vzz_1e21_V_per_m2": -26.1, "asymmetry": 0.53, "isotope": "73Ge", "quadrupole_coupling_size_MHz": 124, "highest_NQR_line_MHz": 20.2}, "Ir1": {"Vzz_1e21_V_per_m2": -2.83, "asymmetry": 0.0, "Vzz_axis": "along c", "isotope": "191Ir", "quadrupole_coupling_size_MHz": 55.9, "highest_NQR_line_MHz": 27.9}, "Ir2": {"Vzz_1e21_V_per_m2": -1.15, "asymmetry": 0.99, "isotope": "191Ir", "quadrupole_coupling_size_MHz": 22.7, "highest_NQR_line_MHz": 13.1}, "Se1": {"Vzz_1e21_V_per_m2": -5.15, "asymmetry": 0.55}, "Se2": {"Vzz_1e21_V_per_m2": -4.71, "asymmetry": 0.41}}}, "ground_state": {"method": "r²SCAN", "program": "dft", "energy_above_hull_meV_per_atom": 0, "magnetic_order": "none"}, "notes_on_the_results": {"notes": ["By Löwdin's projections in the DFT code, Ir1's d orbitals hold 8.02 electrons, and dxy + dx²−y² − (dxz + dyz)/2 − dz² is −0.06, with z along the axis of Vzz; Ir2's d orbitals hold 8.03 electrons, and dxy + dx²−y² − (dxz + dyz)/2 − dz² is −0.01, with z along the axis of Vzz. These counts move charge from anions to cations, so they compare only between sites with like neighbours, and to about 0.03 electron. A positive imbalance makes Vzz more positive, but uneven p orbitals, which aren't counted, often outweigh it.", "The gradient at Ir1 and Ir2 is less sure than the known error says.", "Where the asymmetry is near 1, Vzz's sign and axis say little.", "The remaining notes are on the crystal's structure and ground state.", "At its size, the gap in r²SCAN is typically 20 to 40% too narrow, by our tests, and can be under half the real one."]}, "run_times": {"this_property": ["r²SCAN single point with electric field gradients (32 atoms, 54 k-points): 82 s on 4 vCPUs (Intel Xeon).", "r²SCAN single point (32 atoms, 54 k-points): 30 s on 16 vCPUs (AMD EPYC).", "Together these used 13 vCPU-minutes."]}}